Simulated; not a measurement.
{"formula": "CrSiO2", "space_group": "P2/c", "property": "phonon spectrum", "method": {"name": "harmonic phonons by finite displacements in r²SCAN+U", "program": "Our DFT code for the forces and phonopy 4.13 for the interpolation, with our own scripts for the force constants and sums", "known_error": "In our tests of r²SCAN, 11 of 136 crystals with a measured structure had an imaginary mode, and in 7 crystals whose lowest mode was at 20i to 73i cm⁻¹, VASP's lay within 9 cm⁻¹ of it."}, "notes": ["The force constants are from frozen waves at 12 distinct wavevectors, on a superlattice that is at least 10 Å across.", "The electrons are smeared by 0.15 eV, which weakens any anomaly that comes from the Fermi surface.", "The zone's boundary is listed only where a wave doubles the cell.", "r²SCAN can invent an imaginary mode in a magnetic metal: in our test it gave a stable ferromagnet (hcp Co) a large one, in two programs.", "The k-points can move a metal's low modes far: in our tests a denser mesh raised one by half in one metal, and made a large imaginary one real in another.", "The dispersion's lines are in the reciprocal axes of the conventional cell, and run from Γ up to the wave that doubles the primitive cell. A point with * is interpolated, which is least sure for the lowest branches, and can make a real mode imaginary.", "A negative frequency is an imaginary one.", "Wavevectors q are in the reciprocal axes of the conventional cell.", "The remaining notes are on the crystal's structure and ground state.", "r²SCAN+U can choose the wrong magnetic order, or give one to a crystal that really has none."], "caution": "Some of these results are doubtful; see the notes after them.", "structure": {"cell": {"a": 6.19, "b": 2.861, "c": 5.015, "beta": 105.98}, "sites": [["Cr", "2e", 0, 0.2321, 0.25], ["Si", "2f", 0.5, 0.6565, 0.25], ["O", "4g", 0.1807, 0.2725, 0.6424]], "relaxed_in": "r²SCAN+U (U = 1 eV on Cr)", "starting_structure": "a calculated one from the Alexandria database"}, "values": {"has_imaginary_modes": true, "most_imaginary_frequency_cm-1": -98, "most_imaginary_at": "q = (1/2, 1/2, 1/2)", "highest_frequency_cm-1": 607, "optical_frequencies_at_gamma_cm-1": [149, 188, 195, 199, 245, 253, 303, 310, 398, 453, 473, 476, 481, 517, 520, 523, 526, 537, 543, 559, 573], "frequencies_at_zone_boundary_cm-1": {"q = (1/2, 1/2, 1/2)": [-98, -98, 161, 161, 232, 232, 245, 245, 278, 278, 380, 380, 464, 464, 476, 476, 518, 518, 520, 520, 534, 534, 564, 564], "q = (0, 1/2, 1/2)": [-83, -83, 202, 202, 230, 230, 242, 242, 296, 296, 380, 380, 454, 454, 480, 480, 501, 501, 512, 512, 536, 536, 576, 576], "q = (1/2, 1/2, 0)": [-42, 94, 190, 232, 240, 245, 256, 262, 276, 310, 334, 356, 465, 479, 488, 492, 495, 504, 520, 522, 526, 530, 561, 574], "q = (0, 1/2, 0)": [91, 111, 162, 210, 223, 249, 261, 272, 295, 318, 336, 339, 456, 467, 485, 485, 493, 513, 516, 518, 527, 530, 568, 580], "q = (1/2, 0, 0)": [105, 109, 154, 160, 167, 169, 239, 244, 276, 299, 326, 396, 446, 472, 473, 473, 501, 513, 524, 529, 538, 564, 574, 597], "q = (0, 0, 1/2)": [119, 119, 143, 143, 206, 206, 212, 212, 249, 249, 316, 316, 485, 485, 488, 488, 498, 498, 518, 518, 528, 528, 600, 600], "q = (1/2, 0, 1/2)": [153, 153, 172, 172, 179, 179, 211, 211, 242, 242, 335, 335, 478, 478, 487, 487, 503, 503, 511, 511, 536, 536, 604, 604]}, "dispersion_cm-1": {"(ζ, 0, 0)": {"ζ = 0": [0, 0, 0, 149, 188, 195, 199, 245, 253, 303, 310, 398, 453, 473, 476, 481, 517, 520, 523, 526, 537, 543, 559, 573], "ζ = 1/8*": [35, 36, 66, 150, 185, 196, 200, 252, 252, 307, 308, 398, 453, 473, 476, 480, 516, 518, 521, 526, 537, 542, 563, 580], "ζ = 1/4*": [67, 70, 118, 154, 177, 187, 214, 248, 270, 298, 318, 398, 451, 472, 475, 477, 510, 514, 522, 527, 538, 547, 569, 591], "ζ = 3/8*": [93, 97, 148, 161, 166, 176, 230, 245, 283, 291, 324, 397, 447, 472, 473, 474, 504, 513, 524, 528, 538, 558, 573, 596], "ζ = 1/2": [105, 109, 154, 160, 167, 169, 239, 244, 276, 299, 326, 396, 446, 472, 473, 473, 501, 513, 524, 529, 538, 564, 574, 597]}, "(0, ζ, 0)": {"ζ = 0": [0, 0, 0, 149, 188, 195, 199, 245, 253, 303, 310, 398, 453, 473, 476, 481, 517, 520, 523, 526, 537, 543, 559, 573], "ζ = 1/8*": [54, 73, 96, 158, 188, 202, 210, 247, 276, 296, 310, 392, 453, 473, 479, 487, 518, 522, 522, 529, 536, 538, 555, 576], "ζ = 1/4": [104, 141, 146, 161, 197, 219, 241, 253, 285, 304, 314, 380, 460, 469, 485, 491, 502, 514, 516, 527, 532, 534, 550, 600], "ζ = 3/8*": [125, 134, 143, 191, 216, 235, 261, 281, 287, 291, 335, 359, 464, 469, 476, 491, 498, 501, 516, 524, 527, 533, 555, 601], "ζ = 1/2": [91, 111, 162, 210, 223, 249, 261, 272, 295, 318, 336, 339, 456, 467, 485, 485, 493, 513, 516, 518, 527, 530, 568, 580]}, "(0, 0, ζ)": {"ζ = 0": [0, 0, 0, 149, 188, 195, 199, 245, 253, 303, 310, 398, 453, 473, 476, 481, 517, 520, 523, 526, 537, 543, 559, 573], "ζ = 1/8*": [33, 41, 67, 148, 187, 194, 202, 246, 249, 300, 303, 388, 455, 474, 479, 481, 514, 519, 526, 527, 533, 540, 571, 573], "ζ = 1/4*": [65, 80, 125, 145, 179, 196, 214, 239, 248, 283, 294, 366, 461, 479, 482, 485, 509, 512, 524, 529, 531, 534, 576, 590], "ζ = 3/8*": [95, 114, 136, 164, 170, 202, 222, 237, 238, 260, 297, 341, 473, 483, 484, 490, 503, 504, 519, 522, 528, 532, 589, 601], "ζ = 1/2": [119, 119, 143, 143, 206, 206, 212, 212, 249, 249, 316, 316, 485, 485, 488, 488, 498, 498, 518, 518, 528, 528, 600, 600]}}, "density_of_states": {"bin_width_cm-1": 40, "percent_of_modes": [0, 1, 4, 5, 7, 9, 10, 5, 4, 3, 0, 10, 21, 12, 7, 1], "percent_imaginary": 1.2}, "mean_frequency_cm-1": null, "zero_point_energy_meV_per_atom": null, "vibrational_entropy_J_per_K_mol_atoms": null, "isochoric_heat_capacity_J_per_K_mol_atoms": null}, "ground_state": {"method": "r²SCAN+U", "program": "our DFT code", "energy_above_hull_meV_per_atom": 615, "magnetic_order": "antiferromagnetic"}, "notes_on_the_results": {"notes": ["The imaginary modes weren't calculated again with more k-points, although too few can make one where the bands are steep.", "There are imaginary modes at 3 of the 12 wavevectors that were calculated. The lowest calculated mode is 98i cm⁻¹ at q = (1/2, 1/2, 1/2). It has 94% of its kinetic energy on Si. Si moves furthest. So the crystal, as calculated, would distort at 0 K, unless zero-point motion prevents it. Heat can make such a structure stable, which harmonic phonons can't show.", "The sums over the modes don't count as values, since they need every mode to be real. With every imaginary mode, which is 1.2% of all, taken as a real one of the same size, the sums over the zone give a mean frequency of 369 cm⁻¹, a zero-point energy of 68.7 meV per atom, and at 298 K an entropy of 17.3 and a heat capacity of 18.8 J/(K·mol of atoms). The lowest gap in the spectrum runs from 398 to 446 cm⁻¹.", "It's calculated as a metal, without LO–TO splitting, so if the real crystal has a gap, the top of each band of modes may be too low.", "The forces are those of its calculated antiferromagnetic order at 0 K.", "The remaining notes are on the crystal's structure and ground state.", "The crystal's relaxation began in space group R-3m with 4 atoms in the primitive cell, and didn't keep that symmetry.", "The lowest calculated mixture of competing phases rests on the fitted energy of Cr, with which that metal's compounds are usually off by 0.1 eV for each of its atoms, and seldom by over 0.3. Alloys and other metal-rich compounds of Cr are left out in r²SCAN+U, and one of them might lower the mixture.", "The crystal comes out as a metal with its U, which suits insulators: a U favours moments, and an order of charges or orbitals that would open a gap can be missed."]}, "run_times": {"this_property": ["Our DFT code, r²SCAN+U single point, 84 runs (spin-polarised): from 34 s (16 atoms, 576 k-points) to 2.9 min (32 atoms, 288 k-points) on 16 vCPUs, summing to 2.2 h.", "phonopy, phonon spectrum and thermal properties from given force constants (8 atoms): 2 s on 4 vCPUs (AMD EPYC).", "phonopy, phonon density of states from given force constants (8 atoms): 2 s on 4 vCPUs (AMD EPYC).", "phonopy, phonon dispersion from given force constants (8 atoms): 1 s on 4 vCPUs (AMD EPYC).", "Together these used 36 vCPU-hours."]}}